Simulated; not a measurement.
{"formula": "Ra2AmNbO6", "space_group": "Fm-3m", "property": "effective masses", "method": {"name": "r²SCAN without spin–orbit coupling or phonons, as the bare bands' conductivity masses, averaged over each edge's carriers at 300 K", "program": "The DFT code and BoltzTraP2 26.3.1", "known_error": "We have no test on magnets or on bands as narrow as its electrons', whose masses depend strongly on the functional, and whose real carriers often hop as small polarons."}, "notes": ["The distance to the next band is the least at one k-point, among the states within 0.1 eV of the edge.", "The masses are averaged over magnetic domains.", "A density-of-states mass is that of one band with both spins which would hold as many carriers.", "The moments are held in their order, which a real crystal may have lost at 300 K. Another order, even of nearly the same energy, can halve or double a heavy mass.", "In reality an actinide's 5f bands are much changed by spin–orbit coupling and by correlation, which are left out, so the figures for any edge that is made of them are only a rough guide.", "The remaining notes are on the crystal's structure and ground state.", "Nearly all the compounds of Am and Ra from which the hull is built are copies of like elements' compounds, so a missing competing phase is likelier than usual.", "A partly filled 5f shell has several states in r²SCAN, and a calculation can end in one that is up to 0.1 eV per atom above the lowest, with another gap and another ranking of the magnetic orders. In our tests against measurement, r²SCAN bound trivalent americium too weakly, by about 0.8 eV for each Am atom, and tetravalent by 0.4. So it can make americium divalent where it really isn't.", "The ground state's moments on americium are the spins alone, without the orbital moments that spin–orbit coupling brings. In trivalent americium, the usual kind, the orbital moment cancels the spin, so americium may really have no moment.", "r²SCAN puts the filled 5f levels of americium too high and the empty ones too low, so the real gap may be much wider than r²SCAN's, as it was by 1.5 to 2 eV in our tests of three dioxides.", "r²SCAN can choose the wrong magnetic order, or give one to a crystal that really has none."], "caution": "Some of these results are doubtful; see the notes after them.", "structure": {"cell": {"a": 8.662}, "sites": [["Ra", "8c", 0.25, 0.25, 0.25], ["Am", "4a", 0, 0, 0], ["Nb", "4b", 0.5, 0.5, 0.5], ["O", "24e", 0.2685, 0, 0]], "relaxed_in": "r²SCAN", "starting_structure": "a guess, made by putting other elements into another crystal's structure, with its cell estimated from like compounds, by learned potentials and a fit to DFT's volumes"}, "values": {"electron_mass_mₑ": 3.4, "electron_density_of_states_mass_mₑ": 7.4, "effective_density_of_conduction_states_at_300_K_per_cm3": 5.1e+20, "conduction_bottom_at": "L", "distance_to_the_next_conduction_band_of_its_spin_eV": 0.56, "distance_to_the_conduction_bottom_of_the_other_spin_eV": 0.83, "hole_mass_mₑ": 2.4, "hole_density_of_states_mass_mₑ": 4.3, "effective_density_of_valence_states_at_300_K_per_cm3": 2.3e+20, "valence_top_at": "X", "distance_to_the_next_valence_band_of_its_spin_eV": 0.0, "distance_to_the_valence_top_of_the_other_spin_eV": 2.52}, "ground_state": {"method": "r²SCAN", "program": "dft", "energy_above_hull_meV_per_atom": 0, "magnetic_order": "ferromagnetic", "kind_of_order_is_decided_in_this_method": false}, "notes_on_the_results": {"notes": ["Two bands of one spin meet at the valence top, to within 5 meV.", "HSE06 puts the conduction bottom at X, so the electrons' masses may differ from these.", "HSE06 puts the valence top at Γ, so the holes' masses may differ from these.", "The gap of these bands, 0.34 eV, is well under HSE06's, 2.50, so their edges may be other states than the real ones, or have other shapes.", "The remaining notes are on the crystal's structure and ground state.", "The magnetic order is undecided, since the lowest states are too close to rank with confidence.", "A distortion to a lower symmetry strains the crystal by up to 1.3% and shifts atoms by up to 0.03 Å, which is averaged out in the structure that is given."]}, "run_times": {"this_property": ["r²SCAN single point with band energies, 2 runs (10 atoms, 6×6×6 k-mesh, spin-polarised): 48 s (bands at 1 k-point) and 55 s (bands at 40 k-points) on 4 vCPUs (Intel Xeon).", "r²SCAN single point with band energies, 4 runs (10 atoms, 6×6×6 k-mesh, spin-polarised): from 28 s to 47 s (both of those: bands at 320 k-points) on 16 vCPUs (Intel Xeon), summing to 2.6 min.", "BoltzTraP2, band interpolation and Boltzmann transport (10 atoms, 3 bands, 495 irreducible k-points): 6 s on 4 vCPUs (AMD EPYC).", "Together these used 48 vCPU-minutes."]}}